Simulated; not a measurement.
{"formula": "PbBi2S4", "space_group": "Pnma", "property": "relaxed structure and ground state", "method": {"name": "LDA", "program": "dft", "in_general": "The crystal is relaxed with density functional theory in a plane-wave PAW code, using LDA, the local density approximation, with spin. DFT starts from a learned potential's guess (PET-MAD or PET-OMat) where that lies near the starting structure, and from the starting structure too where the guess goes far. A few collinear magnetic orders are tried wherever a moment survives, and the relaxation keeps the starting symmetry unless such an order lowers it. All this is at 0 K, for perfectly ordered crystals, without zero-point energy, spin–orbit coupling, a Hubbard U or long-range dispersion forces.", "caveats": ["Spin–orbit coupling, which is left out, may narrow or close this gap. In our tests on 266 insulators with bismuth, pooled over methods from PBE and r²SCAN to hybrids and G₀W₀, it took 0.45 eV off the gap in the median, and up to 1.7.", "Its PAW files were made for PBE, and in tests two programs' LDA formation energies typically differed by 0.01 eV per atom, and by 0.02 in oxides."]}, "values": {"volume_Å3_per_atom": 23.7, "density_g_per_cm3": 7.54, "formation_energy_eV_per_atom": -0.455, "band_gap_eV": 0.93, "least_direct_gap_eV": 0.98, "magnetic_order": "none"}, "structure": {"cell": {"a": 11.522, "b": 4.019, "c": 14.33}, "sites": [["Pb", "4c", 0.2518, 0.25, 0.1523], ["Bi", "4c", 0.0655, 0.25, 0.8915], ["Bi", "4c", 0.1046, 0.25, 0.4028], ["S", "4c", 0.0178, 0.25, 0.2147], ["S", "4c", 0.0555, 0.25, 0.5922], ["S", "4c", 0.2633, 0.25, 0.7989], ["S", "4c", 0.335, 0.25, 0.5135]], "relaxed_in": "LDA", "starting_structure": "a measured one from the Crystallography Open Database", "before_relaxation": {"space_group": "Pnma", "cell": {"a": 11.802, "b": 4.076, "c": 14.569}, "sites": [["Pb", "4c", 0.2467, 0.25, 0.1526], ["Bi", "4c", 0.0681, 0.25, 0.8906], ["Bi", "4c", 0.1019, 0.25, 0.4053], ["S", "4c", 0.0174, 0.25, 0.2117], ["S", "4c", 0.0532, 0.25, 0.5931], ["S", "4c", 0.2587, 0.25, 0.7972], ["S", "4c", 0.3356, 0.25, 0.5161]]}}, "measured": ["Measured at an unlisted temperature: a = 11.802 Å, b = 4.076 Å and c = 14.569 Å (Olsen et al., Physics and Chemistry of Minerals, 2007; COD 9010916). The relaxed volume is 5.3% smaller. In the measured cell, the relaxed fractional coordinates put every atom within 0.06 Å of its measured place."], "notes_on_the_results": {"notes": ["Relaxed PbBi₂S₄: space group Pnma, 28 atoms in the primitive cell, 23.70 Å³ per atom, 7.54 g/cm³", "Neighbours: Pb has 7 S at 2.84 to 3.12 Å [1 more S at 3.61 Å]. Bi1 has 6 S at 2.64 to 2.98 Å [BiS₆ octahedron, uneven bonds, angles 87 to 96°]. Bi2 has 7 S at 2.73 to 3.09 Å. S1 has 3 Bi (2 at 2.70 and 1 at 2.88 Å) and 1 Pb at 2.84 Å. S2 has 3 Bi (2 at 2.73 and 1 at 2.77 Å) and 2 Pb at 3.12 Å. S3 has 3 Bi (1 at 2.64 and 2 at 2.93 Å) and 2 Pb at 2.91 Å. S4 has 4 Bi (2 at 2.90, 1 at 2.98 and 1 at 3.09 Å) and 2 Pb at 3.00 Å. The shortest Pb–Bi distance is 3.97 Å and Bi–Bi 4.00 Å.", "DFT ends in this structure both from the starting structure and from a learned potential's guess.", "Formation energy: −0.455 eV per atom, from fcc Pb (space group Fm-3m), rhombohedral Bi (space group R-3m) and orthorhombic S₈ (space group Fddd).", "Magnetism: no moments survive from a start with parallel spins.", "Band gap (LDA): 0.93 eV, indirect, from a point near k = (0.24, 0.48, 0) to a point near k = (0.41, 0, 0). The least direct gap is 0.98 eV, at a point near k = (0.39, 0, 0). Spin–orbit coupling, which is left out, may narrow or close this gap. In our tests on 266 insulators with bismuth, pooled over methods from PBE and r²SCAN to hybrids and G₀W₀, it took 0.45 eV off the gap in the median, and up to 1.7. Here k is in the reciprocal axes of the conventional cell."]}, "run_times": {"this_calculation": ["The learned potential PET-MAD, first guess at the structure, which DFT may not use (28 atoms): 10 s on 4 vCPUs (AMD EPYC).", "LDA single point, 3 runs (28 atoms): from 63 s (56 k-points) to 73 s (12 k-points, spin-polarised) on 4 vCPUs (Intel Xeon), summing to 3.4 min.", "LDA relaxation, 2 runs (28 atoms, 12 k-points): 53 s (6 steps) and 88 s (8 steps) on 4 vCPUs (Intel Xeon).", "LDA single point with band energies, 4 runs (28 atoms, 20 k-points): from 8 s (bands at 25 k-points) to 25 s (bands at 52 k-points) on 16 vCPUs (AMD EPYC), summing to 56 s.", "Together these used 39 vCPU-minutes."]}}